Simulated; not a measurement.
{"formula": "Sr2GaGeN", "space_group": "P2_1/m", "property": "point defect", "of": {"defect": "C on N's site"}, "method": {"name": "HSE06 supercell at one k-point, with the atoms held where r²SCAN left them after a search in PBEsol, and corrected for its size", "program": "VASP 6.6.1, with our DFT code for the band gap and the permittivities, and pydefect 0.10.1 for the correction", "known_error": "Only two deep acceptors' levels were checked, which were 0.06 and 0.13 eV deeper than measured."}, "notes": ["Charges from +3 to −1 were calculated, in a supercell of 50 atoms whose images lie 10.1 Å apart. There, at one mean-value k-point, away from Γ, VASP relaxed 18 defect structures with PBEsol, and then, with r²SCAN, the best at each charge that the defect held. A relaxation stops, often at its first step in the second functional, once it is predicted to gain under 4 meV more in the first or 8 meV in the second, and that gain is counted. One that runs out of steps may have up to 50 meV left. The size correction (after Kumagai and Oba) uses a static permittivity of 15 to 29 by axis.", "Only the nearest neighbours are listed, so longer bonds may be left out."], "caution": "Some of these results are doubtful; see the notes after them.", "values": {"host_band_gap_eV": 0.5, "stable_charges": [0, -1], "transition_levels": [{"charges": "0/-1", "above_valence_band_eV": 0.14, "below_conduction_band_eV": 0.36}]}, "structure": {"cell": {"a": 6.915, "b": 4.065, "c": 8.772, "beta": 108.63}, "sites": [["Sr", "2e", 0.1871, 0.25, 0.3776], ["Sr", "2e", 0.2016, 0.25, 0.9661], ["Ga", "2e", 0.5351, 0.25, 0.7533], ["Ge", "2e", 0.6747, 0.25, 0.2987], ["N", "2e", 0.8224, 0.25, 0.8293]], "relaxed_in": "r²SCAN", "starting_structure": "a calculated one from the Materials Project"}, "ground_state": {"method": "r²SCAN", "program": "our DFT code", "energy_above_hull_meV_per_atom": 0, "magnetic_order": "none"}, "notes_on_the_results": {"notes": ["VASP then ran HSE06 on two of the defect's structures and on the perfect cell, with the atoms held. Those are the states that were stable in r²SCAN or might become so, and the hybrid hasn't tested any other charge. The valence-band top is the perfect cell's highest level, moved by r²SCAN's step from its k-point to the true top, and the gap of 0.5 eV is HSE06's by our DFT code.", "As the Fermi level rises through the gap, the defect's charge goes from 0 to −1. (0/−1) lies 0.14 eV above the valence-band top and 0.36 eV below the conduction-band bottom. No positive state was found to be stable in the gap.", "Counting from the valence-band top, the study from r²SCAN's energies, in the same gap, has (0/−1) at 0.15 eV.", "At a charge of −1, it has 1 Ga at 1.90 Å and 5 Sr at 2.54 to 2.75 Å, where N had 1 Ga at 1.88 Å and 5 Sr at 2.51 to 2.75 Å. At a charge of 0, with one unpaired electron and 55% of the atoms' spin on one C, it has 1 Ga at 1.90 Å and 5 Sr at 2.63 to 2.80 Å, where N had 1 Ga at 1.88 Å and 5 Sr at 2.51 to 2.75 Å.", "Not every starting structure settled in the search for a distortion that traps a hole at a charge of −1, so a lower state at a charge of 0 may have been missed.", "The remaining notes are on the crystal's structure and ground state.", "In r²SCAN, a gap as narrow as this crystal's is often half the real one, or less."]}, "run_times": {"this_property": ["Our DFT code, r²SCAN single point (10 atoms, 36 k-points): 8 s on 4 vCPUs (AMD EPYC).", "Our DFT code, HSE06 single point with band energies (10 atoms, 72 k-points, bands at 3 k-points): 1.8 min on 16 vCPUs (AMD EPYC).", "Our DFT code, r²SCAN single point with band energies (10 atoms, 96 k-points, bands at 4 k-points): 13 s on 4 vCPUs (AMD EPYC).", "Our DFT code, r²SCAN DFPT Γ-point phonons, permittivity and Born charges with their ground state (10 atoms, 96 k-points, 672-point k-mesh for the density and further k-points of its own for the field's response): 3.1 min on 16 vCPUs (AMD EPYC).", "pydefect, finite-size charge corrections, 20 runs: 2 to 4 s each on 4 vCPUs, summing to 50 s.", "Its runs, timed or not, include those on the perfect crystal, and the semilocal search for the defect's structures."]}}